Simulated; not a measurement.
{"formula": "AgScSnS4", "space_group": "Imma", "property": "band gap", "method": {"name": "HSE06, without phonons or spin–orbit coupling, but for the values that name the coupling", "program": "dft", "known_error": "In our tests on 80 compounds of Cu or Ag, HSE06 missed the measured gap by 0.35 eV on average, and was usually too narrow."}, "notes": ["HSE06's band edges were sought on its k-mesh, at points where the ground state's bands lie at or near their edges, and where its own levels pointed to a narrower gap. So a place that symmetry doesn't fix is usually taken from those bands, and is only rough.", "The change that spin–orbit coupling makes to the gap is from HSE06 made self-consistent with it.", "Coordinates of k are in the reciprocal axes of the conventional cell."], "values": {"band_gap_eV": 0.91, "gap_type": "indirect, but nearly direct", "valence_top_at": "near k = (0.23, 0, 0)", "conduction_bottom_at": "Γ", "least_direct_gap_eV": 0.92, "least_direct_gap_at": "Γ", "band_gap_with_spin_orbit_eV": 0.91, "least_direct_gap_with_spin_orbit_eV": 0.92}, "structure": {"cell": {"a": 7.577, "b": 7.634, "c": 10.777}, "sites": [["Ag", "4e", 0, 0.25, 0.6343], ["Sc", "4c", 0.25, 0.25, 0.25], ["Sn", "4a", 0, 0, 0], ["S", "8h", 0, 0.0203, 0.2373], ["S", "8i", 0.2323, 0.25, 0.0065]], "relaxed_in": "r²SCAN", "starting_structure": "a calculated one from the Alexandria database"}, "ground_state": {"method": "r²SCAN", "program": "dft", "energy_above_hull_meV_per_atom": 0, "band_gap_eV": 0.37, "band_gap_with_spin_orbit_eV": 0.37, "magnetic_order": "none"}, "notes_on_the_results": {"notes": ["At their nearest, the two edges' k-points lie 0.19 Å⁻¹ apart."]}, "run_times": {"this_property": ["HSE06 single point with band energies, 2 runs (14 atoms): 18 s (16 k-points, bands at 1 k-point) and 37 s (48 k-points, bands at 2 k-points) on 16 vCPUs (AMD EPYC).", "HSE06 single point (14 atoms, 48 k-points): 69 s on 16 vCPUs (AMD EPYC).", "HSE06+SOC single point with band energies (14 atoms, 16 k-points, bands at 1 k-point): 1.9 min on 16 vCPUs (AMD EPYC).", "Together these used 63 vCPU-minutes."]}}